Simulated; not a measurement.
{"formula": "BaNdFe2O5", "space_group": "P4/mmm", "property": "refractive index and optical absorption", "method": {"name": "r²SCAN+U by independent particles, moved to HSE06's gap, without excitons, local fields, phonons or spin–orbit coupling", "program": "our DFT code", "known_error": "We have no test on magnets or with 4f electrons held in the core, and in our tests on 54 other crystals with direct gaps over 1.2 eV, it missed the refractive index measured below the gap by 3% on average."}, "notes": ["In a magnet one shift for all transitions is crude, and those within an ion's own shell, which colour many such crystals, are missing. The 4f electrons of Nd are held in the core, so every transition from or to them is missing, and the real crystal can absorb light below these onsets.", "The onsets share the error of HSE06's gap. In our tests on 44 magnetic insulators of 3d metals, HSE06 missed the measured gap, mostly an edge of absorption, by 0.7 eV on average, and was usually too wide.", "The remaining notes are on the crystal's structure and ground state.", "A real form can lie above another if it is made at high pressure or temperature. DFT can also misrank two forms, as r²SCAN puts rutile above anatase, and hcp Co above bcc.", "Nd is calculated as trivalent, with its 4f electrons held in the core, so their moment and levels are left out. Its PAW file is pslibrary's, regenerated with an added f projector that was set by agreement with VASP.", "In our tests on oxides, the gap in r²SCAN with a U missed measured ones by 0.5 eV on average, and was about as often too wide as too narrow.", "r²SCAN+U can choose the wrong magnetic order, or give one to a crystal that really has none."], "caution": "The crystal's structure or ground state is in some doubt; see the notes after the results.", "structure": {"cell": {"a": 3.974, "c": 7.585}, "sites": [["Ba", "1a", 0, 0, 0], ["Nd", "1b", 0, 0, 0.5], ["Fe", "2h", 0.5, 0.5, 0.2646], ["O", "1c", 0.5, 0.5, 0], ["O", "4i", 0, 0.5, 0.3014]], "relaxed_in": "r²SCAN+U (U = 2.5 eV on Fe)", "starting_structure": "a measured one from the Crystallography Open Database"}, "values": {"refractive_index_at_long_wavelengths": 2.58, "electronic_permittivity": 6.87, "refractive_index_at_589_nm": 1.85, "refractive_index_at_589_nm_by_polarisation": {"across c": 2.39, "along c": 0.76}, "birefringence_at_long_wavelengths": 0.96, "birefringence_at_589_nm": 1.628, "abbe_number": null, "onset_of_direct_absorption_at_1_per_μm_eV": 1.62, "onset_above_band_gap_eV": 0.11, "onset_of_direct_absorption_at_10_per_μm_eV": 1.63, "direct_absorption_at_589_nm_per_μm": 26, "efficiency_of_an_ideal_solar_cell_0.5_μm_thick_by_direct_absorption_percent": 27.0}, "ground_state": {"method": "r²SCAN+U", "program": "our DFT code", "energy_above_hull_meV_per_atom": 18, "magnetic_order_without_4f_moments": "antiferromagnetic"}, "notes_on_the_results": {"notes": ["Every transition is moved up by 0.62 eV, which makes the least direct gap 1.62 eV, as in HSE06. The band gap in HSE06 is 1.51 eV, and without phonons nothing is absorbed between the two.", "The transition across r²SCAN+U's least direct gap is weak: its Kane energy 2|p|²/m is 0.90 eV, as a mean over polarisations (0.00 across c and 2.7 along c). No transition at that point up to 3.0 eV higher has a mean Kane energy of 1 eV. But absorption is strong just above that gap, so the transition across the least direct gap doesn't describe the edge.", "Some polarisation reaches 1 per μm at 1.62 eV, and at 1.71 eV all of them do, a spread of 0.09 eV. By axis, it is first reached at 1.71 eV across c and 1.62 eV along c.", "Up to 9 eV, the mean ε₂, smoothed, has peaks of 16 at 1.8 eV, 0.46 at 3.4 eV and 7.3 at 5.1 eV.", "Light of 589 nm lies above the direct gap, so the index there is the real part of a complex one, which we haven't tested and which can change fast with the wavelength. The mean index doesn't rise from 656 nm to 486, where it is 2.28 and 1.45, so it has no Abbe number.", "The mean indices, the absorption, its onsets and the efficiency are from n and k averaged over the three principal polarisations, whose permittivities are the eigenvalues of the complex tensor. The electronic permittivity is the mean of those eigenvalues in the static limit, and so needn't be the mean index squared. At 589 nm the three polarisations have indices of 0.76, 2.39 and 2.39, and coefficients 4πk/λ of 78, 0.42 and 0.42 per μm. Where the polarisations differ much, a real film or powder can be far from their mean, depending on its grains' size and orientation. For the first polarisation, ε₁ is negative, and a flat face would reflect 82% of the light, so the coefficient says how fast light dies away inside the crystal, and not how much of a beam is absorbed. Strong transitions at lower photon energies push at least one polarisation's ε₁ near or below zero there. Local fields and those transitions' lifetimes would move and weaken that resonance, so the values at this wavelength are only rough.", "Sunlight (AM1.5G) offers 28.7 mA/cm² above the band gap of 1.51 eV, of which a film 500 nm thick on a mirror, with no reflection at its front, absorbs 24.3 by direct transitions. With only the radiative loss of a perfect absorber with that gap, a film's efficiency would be 27.0%.", "The remaining notes are on the crystal's structure and ground state.", "Another structure of this formula, one from the Materials Project in space group Pmma, lies 7 meV per atom below the crystal.", "The lowest calculated mixture of competing phases rests on the fitted energy of Fe, with which that metal's compounds are usually off by 0.1 eV for each of its atoms, and seldom by over 0.3. Alloys and other metal-rich compounds of Fe are left out in r²SCAN+U, and one of them might lower the mixture."]}, "run_times": {"this_property": ["Our DFT code, HSE06 single point with band energies (18 atoms, 32 k-points, bands at 4 k-points, spin-polarised): 3.4 min on 16 vCPUs (AMD EPYC).", "Our DFT code, r²SCAN+U single point with independent-particle optics, 2 runs (18 atoms, 400 k-points, spin-polarised): 35 s (1 k-point for the optics, 64 empty bands) and 16 min (93 empty bands) on 16 vCPUs (AMD EPYC).", "Together these used 5.4 vCPU-hours."]}}